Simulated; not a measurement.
{"formula": "ThTl2Po3", "space_group": "C2/m", "property": "relaxed structure and formation energy", "method": {"name": "r²SCAN+rVV10", "program": "our DFT code", "known_error": "On compounds with a large volume per atom in our tests, it missed measured formation enthalpies by 0.06 eV per atom and volumes by 1.7% on average."}, "notes": ["A learned potential took the relaxation's first steps, and DFT finished it. No distortion of lower symmetry was looked for, except any that an order of spins or orbitals brings, so the crystal may be unstable against one.", "The values with spin–orbit coupling rest on a further run, with no atom moved. All the others leave it out. In our tests on ThN and ThTe, the coupling raised the formation energy by 0.01 eV per atom in our DFT code, but by 0.06 and 0.03 in VASP.", "The hull is built from a list of measured and predicted phases of these elements, in the same method. Most of those were relaxed by a learned potential and then loosely by DFT, which in a few left the potential's cell as it was.", "In our tests the cohesive energies of Th to Cm missed by up to 1 eV per atom.", "Without spin–orbit coupling, which lowers free atoms of Tl, Pb, Bi and Po, the cohesive energy is too high.", "The density takes Po's mass number as 209.", "A label such as Tl1 counts that element's sites, in the structure's order.", "Our list of phases has no other structure of this formula, so none was compared.", "Nearly all the compounds of Po from which the hull is built are copies of like elements' compounds, so a missing competing phase is likelier than usual.", "Without spin–orbit coupling, the gap in r²SCAN+rVV10 of a compound of Pb, Bi or Po can be far wider than the real one, as it is in PbTe and Bi₂Te₃.", "With spin–orbit coupling a gap in r²SCAN+rVV10 is usually too narrow, so it needn't be nearer the real one than the gap without."], "values": {"formation_energy_eV_per_atom": -0.701, "energy_above_hull_meV_per_atom": 0, "cohesive_energy_eV_per_atom": 3.77, "band_gap_eV": 1.41, "gap_is_direct": false, "least_direct_gap_eV": 1.73, "density_g_per_cm3": 9.05, "volume_Å3_per_atom": 38.77, "magnetic_order": "none", "formation_energy_with_spin_orbit_eV_per_atom": -0.592, "band_gap_with_spin_orbit_eV": 0.95, "least_direct_gap_with_spin_orbit_eV": 1.36, "dimensions_of_bonding": 3, "is_polar": false, "nearest_neighbours_Å": {"Th–Po": 3.2, "Tl–Po": 3.39}, "neighbours": {"Th": "6 Po (2 at 3.20 and 4 at 3.23 Å) [octahedron, angles 85 to 96°]", "Tl1": "6 Po (2 at 3.40 and 4 at 3.47 Å) [octahedron, angles 86 to 94°]", "Tl2": "6 Po (2 at 3.39 and 4 at 3.54 Å) [octahedron, angles 82 to 98°]", "Tl3": "6 Po (2 at 3.41, 2 at 3.52 and 2 at 3.55 Å) [octahedron, angles 82 to 102°]", "Po1": "2 Th at 3.20 Å and 4 Tl (1 at 3.39, 1 at 3.40 and 2 at 3.52 Å)", "Po2": "2 Th at 3.23 Å and 4 Tl at 3.41 to 3.55 Å"}, "lowest_mixture_of_other_formulas": [{"formula": "ThTl4Po4", "space_group": "C2/m", "share_of_atoms": 0.75, "formation_energy_eV_per_atom": -0.529, "structure_is_by_analogy": true}, {"formula": "ThPo2", "space_group": "Immm", "share_of_atoms": 0.25, "formation_energy_eV_per_atom": -1.073, "structure_is_by_analogy": true}], "energy_above_that_mixture_meV_per_atom": -36}, "structure": {"cell": {"a": 8.197, "b": 14.039, "c": 8.509, "beta": 108.15}, "sites": [["Th", "4g", 0, 0.3315, 0], ["Tl", "2a", 0, 0, 0], ["Tl", "2d", 0, 0.5, 0.5], ["Tl", "4h", 0, 0.1574, 0.5], ["Po", "4i", 0.281, 0, 0.7781], ["Po", "8j", 0.2432, 0.3221, 0.7659]], "relaxed_in": "r²SCAN+rVV10", "before_relaxation": {"source": "a guess, made by putting other elements into another crystal's structure, with its cell estimated from like compounds, by learned potentials and a fit to DFT's volumes", "space_group": "C2/m", "cell": {"a": 8.315, "b": 14.218, "c": 8.842, "beta": 107.59}, "sites": [["Th", "4g", 0, 0.3303, 0], ["Tl", "2a", 0, 0, 0], ["Tl", "2d", 0, 0.5, 0.5], ["Tl", "4h", 0, 0.152, 0.5], ["Po", "4i", 0.2924, 0, 0.7862], ["Po", "8j", 0.2403, 0.3169, 0.7723]]}}, "notes_on_the_results": {"notes": ["The formation energy is relative to fcc Th, hcp Tl and simple cubic Po.", "The relaxed crystal is itself among the listed phases, one built by analogy with a form of Tl₂ThTe₃.", "Polonium and thorium have no stable isotopes, so this crystal is radioactive.", "No moments survive from a start with parallel spins.", "The band gap is indirect, from the zone-boundary point k = (0, 0, 0.5) to the zone-boundary point k = (0.5, 0.5, −0.5). The least direct gap lies at the zone-boundary point k = (0, 0, 0.5). Here k is in the reciprocal axes of the conventional cell."]}, "run_times": {"relaxation_and_ground_state": ["The learned potential PET-MAD, first guess at the structure, which DFT may not use (12 atoms): 13 s on 4 vCPUs (AMD EPYC).", "Our DFT code, r²SCAN+rVV10 single point, 2 runs (12 atoms): 35 s (16 k-points) and 92 s (3×3×3 k-mesh, spin-polarised) on 4 vCPUs (Intel Xeon).", "Our DFT code, r²SCAN+rVV10 relaxation, 2 runs (12 atoms): 64 s (100 k-points, 2 steps) and 1.8 min (3×3×3 k-mesh, 18 steps) on 16 vCPUs.", "Our DFT code, r²SCAN+rVV10 single point with band energies, 3 runs (12 atoms, 3×3×3 k-mesh): from 32 s (bands at 75 k-points) to 43 s (bands at 34 k-points) on 16 vCPUs (Intel Xeon), summing to 1.8 min.", "Our DFT code, r²SCAN+rVV10+SOC single point with band energies, 2 runs (12 atoms, 16 k-points): 2.6 min (bands at 11 k-points) and 22 min (with a search for the band edges over many further k-points) on 16 vCPUs (Intel Xeon).", "Together these used 8.1 vCPU-hours."]}}